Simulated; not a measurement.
{"material": "amorphous Y₂Hf₂O₇", "nominal_atomic_percent": {"Hf": 18.18, "O": 63.64, "Y": 18.18}, "how_its_cells_were_made": "The learned potential PET-MAD-S 1.6 cooled 6 melts of about 99 atoms (starting temperature 4300 to 4500 K) at 98 to 860 K/ps, with its pressure corrected to DFT's, to 45% of their starting temperature, and then to 300 K in a few ps. VASP, in r²SCAN+rVV10 without spin, then relaxed each glass's atoms and volume at 0 K. Springs kept the hot anions from pairing. So fast a quench leaves more disorder than a real glass has, and the composition may really crystallise or unmix.", "cell": "Number 3 of 6. One cell's values scatter about the glass's.", "atoms_in_the_cell": {"Hf": 18, "O": 63, "Y": 18}, "structure": {"method": "A learned potential's quench, last relaxed in r²SCAN+rVV10 by our DFT code.", "cubic_cell_side_angstrom": 10.968, "positions_angstrom": {"Hf": [[10.83, 9.74, 4.57], [10.82, 2.69, 0.24], [9.46, 6.29, 0.49], [6.76, 7.8, 8.84], [1.14, 8.06, 9.69], [2.73, 9.13, 2.58], [6.08, 9.58, 4.9], [4.06, 6.61, 3.61], [5.71, 2.78, 10.79], [8.55, 2.1, 8.59], [10.51, 7.28, 6.85], [4.08, 8.36, 10.78], [8.75, 7.46, 3.52], [10.92, 9.92, 0.84], [8.28, 10.2, 7.25], [4.85, 0.73, 2.28], [3.35, 2.57, 8.48], [3.21, 0.76, 5.23]], "O": [[8.08, 7.49, 1.66], [8.08, 4.86, 1.12], [7.33, 0.1, 5.62], [2.87, 4.96, 3.41], [8.06, 2.47, 4.23], [10.64, 7.96, 0.2], [5.88, 9.33, 10.04], [2.13, 7.64, 3.86], [8.65, 6.69, 7.07], [7.28, 3.31, 9.66], [4.42, 10.26, 6.12], [9.67, 0.87, 7.32], [2.26, 0.91, 8.3], [3.19, 9.63, 9.48], [4.17, 10.1, 1.18], [6.35, 5.94, 7.89], [2.94, 0.12, 3.26], [2.64, 6.73, 9.95], [1.68, 10.28, 5.63], [2.8, 4.32, 7.56], [9.77, 2.26, 1.94], [4.29, 3.94, 9.73], [7.87, 3.2, 6.94], [5.27, 4.19, 1.14], [6.47, 1.23, 0.98], [3.98, 7.41, 1.68], [9.05, 9.5, 3.72], [10.32, 4.59, 10.53], [6.34, 10.59, 3.18], [4.23, 2.01, 6.71], [1.15, 3.53, 1.62], [4.62, 1.33, 9.58], [7.14, 7.96, 4.69], [1.72, 3.01, 9.95], [10.82, 6.66, 8.84], [10.1, 3.51, 7.98], [1.98, 2.28, 5.07], [8.37, 9.21, 9.03], [8.48, 5.64, 4.43], [10.55, 7.63, 4.74], [10.37, 0.77, 4.42], [2.01, 8.94, 0.64], [4.74, 1.66, 4.12], [1.29, 8.42, 7.63], [5.53, 4.16, 5.45], [10.2, 6.1, 2.42], [8.03, 6.64, 10.0], [0.49, 10.07, 9.8], [9.5, 1.46, 10.2], [0.86, 0.84, 0.93], [10.01, 9.37, 6.54], [10.77, 3.72, 4.16], [9.07, 10.43, 1.19], [3.78, 2.01, 1.05], [4.45, 8.03, 7.96], [0.71, 9.69, 2.74], [0.64, 5.7, 6.33], [5.89, 6.05, 3.34], [3.98, 6.35, 5.68], [4.36, 8.71, 4.08], [6.61, 9.04, 7.1], [7.18, 0.58, 8.49], [5.36, 6.85, 10.25]], "Y": [[0.72, 5.77, 4.01], [0.85, 1.97, 3.11], [6.33, 6.12, 1.19], [7.63, 10.63, 10.62], [4.24, 5.89, 8.46], [0.79, 4.7, 8.56], [8.43, 0.57, 3.07], [9.78, 2.63, 5.76], [6.36, 2.24, 5.64], [3.04, 4.11, 0.83], [0.63, 10.66, 7.71], [8.88, 4.08, 2.94], [6.7, 5.95, 5.61], [3.45, 4.02, 5.42], [3.1, 8.35, 6.18], [2.63, 0.43, 10.66], [8.34, 5.07, 8.52], [4.92, 10.41, 8.27]]}}, "density": {"method": "The volume that VASP's r²SCAN+rVV10 gave after the learned potential's quench.", "known_error": "It was 4% from the measured density (root mean square) in 45 oxide glasses and dense films.", "g_per_cm3": 7.33}, "thermal_conductivity": {"method": "Calculated by the harmonic theory of Allen and Feldman, in r²SCAN+rVV10 without spin, by our plane-wave PAW DFT code. That relaxed the cell's atoms again at its volume, to 0.003 eV/Å, and found its force constants by perturbation theory, at 500 eV and Γ. They were interpolated to 4×4×4 wavevectors, with the long-ranged forces of the Born charges. A mode's diffusivity sums its couplings to the others by the heat flux, and we gave that sum's delta function a Gaussian's standard deviation of 1.1 meV, which is four spacings of the lower half of the modes. The modes have Bose–Einstein statistics, and the structure is frozen at every temperature. Anharmonicity, the long free paths of sound waves, any electrons' heat and a film's interfaces are left out.", "known_error": "It usually reads low, and it failed its check on films. For about 55 bulk oxide glasses at room temperature, it gave a median 0.8 of the measured value, and 0.65 to 1.1 for eight in ten. About a quarter of those were measured as diffusivities, which we multiplied by our own heat capacities. For 19 oxide and nitride films the median was 0.8 too, but that range was 0.5 to 1.6, and it predicted the changes between one laboratory's films no better than assuming none. In–Zn and In–Ga–Zn oxides read 0.45 to 0.75, and no oxide of Hf or Zr could be checked. Other temperatures are nearly unchecked, and the cold values can be much lower still, as Si₃N₄'s was at 100 K.", "at_300_k_w_per_m_k": 0.844, "along_x_y_and_z_at_300_k_w_per_m_k": [0.816, 0.849, 0.866], "by_temperature_w_per_m_k": {"100 K": 0.431, "150 K": 0.591, "200 K": 0.707, "250 K": 0.788, "300 K": 0.844, "400 K": 0.912, "500 K": 0.948, "600 K": 0.97}}, "dielectric_response": {"method": "Perturbation theory in r²SCAN+rVV10 by our DFT code, on a shifted 2×2×2 mesh, with the ions' part from the harmonic modes at Γ. One soft mode can dominate that part in a cell.", "known_error": "These weren't themselves checked against measurements. In 356 oxide cells both constants were a median 2% above those of a method in VASP, whose static constant erred by about 25% against measured oxides. That one was 1.6 to 1.8 times too high for five of nine films with much La or Zr, and only 0.4 to 0.6 of the four highest measured constants, those of Nb₂O₅, SrTa₂O₆, LaLuO₃ and a bismuth borate.", "electronic_dielectric_constant": 4.11, "static_dielectric_constant": 19.1, "mean_born_charges_e": {"Hf": 4.81, "O": -2.47, "Y": 3.84}}, "notes_on_the_results": {"remarks": ["1 of the 6 melts showed Bragg peaks at first, and ended amorphous only when cooled again, faster."]}, "run_times": ["r²SCAN+rVV10 relaxation, perturbation theory with a field and Allen–Feldman sums in our DFT code (99 atoms): 735 s on 16 vCPUs (AMD EPYC)."]}